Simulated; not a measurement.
{"formula": "Na4Ba3P4", "space_group": "Immm", "property": "electric field gradients and quadrupole couplings", "method": {"name": "r²SCAN+rVV10", "program": "dft", "known_error": "In our tests on 74 crystals, 83 quadrupole couplings of various elements lay typically 10% from the measured ones, and within 25% four times in five, though small ones can be far off."}, "notes": ["The gradients are for atoms at rest. Vzz is the tensor's principal value of largest size. A coupling is the size of eQVzz/h, for the isotope's tabulated quadrupole moment Q (Stone, IAEA, INDC(NDS)-0833, 2021). A site's number counts its element's sites in the structure's order."], "caution": "Some of these results are doubtful; see the notes after them.", "values": {"sites": {"Na": {"Vzz_1e21_V_per_m2": 0.47, "asymmetry": 0.97, "isotope": "23Na", "quadrupole_coupling_size_MHz": 1.19, "highest_NQR_line_MHz": 0.679}, "Ba1": {"Vzz_1e21_V_per_m2": -15.2, "asymmetry": 0.75, "isotope": "137Ba", "quadrupole_coupling_size_MHz": 86.8, "highest_NQR_line_MHz": 47.2}, "Ba2": {"Vzz_1e21_V_per_m2": 6.22, "asymmetry": 0.6, "isotope": "137Ba", "quadrupole_coupling_size_MHz": 35.5, "highest_NQR_line_MHz": 18.8}, "P1": {"Vzz_1e21_V_per_m2": 11.2, "asymmetry": 0.07}, "P2": {"Vzz_1e21_V_per_m2": 1.53, "asymmetry": 0.25}}}, "structure": {"cell": {"a": 4.813, "b": 7.409, "c": 15.85}, "sites": [["Na", "8l", 0, 0.2987, 0.3246], ["Ba", "2a", 0, 0, 0], ["Ba", "4j", 0.5, 0, 0.373], ["P", "4h", 0, 0.1534, 0.5], ["P", "4i", 0, 0, 0.2077]], "relaxed_in": "r²SCAN+rVV10", "starting_structure": "a calculated one from the Open Quantum Materials Database"}, "ground_state": {"method": "r²SCAN+rVV10", "program": "dft", "energy_above_hull_meV_per_atom": 0, "magnetic_order": "none"}, "notes_on_the_results": {"notes": ["Where the asymmetry is near 1, Vzz's sign and axis say little.", "The remaining notes are on the crystal's structure and ground state.", "In r²SCAN+rVV10, a gap as narrow as this crystal's is often half the real one, or less."]}, "run_times": {"this_property": ["r²SCAN+rVV10 single point with electric field gradients (11 atoms, 135 k-points): 28 s on 4 vCPUs (Intel Xeon)."]}}